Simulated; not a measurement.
{"formula": "Sr(OH)2", "space_group": "Pnma", "property": "point defect", "of": {"defect": "interstitial Sr"}, "method": {"name": "HSE06 supercell at one k-point, with the atoms held where r²SCAN left them after a search in PBEsol, and corrected for its size", "program": "VASP 6.6.1, with our DFT code for the band gap and the permittivities, and pydefect 0.10.1 for the correction"}, "notes": ["Charges from +2 to 0 were calculated, in a supercell of 80 atoms whose images lie 9.9 Å apart. There, at one mean-value k-point, away from Γ, VASP relaxed seven defect structures with PBEsol, and then, with r²SCAN, the best at each charge that the defect held. A relaxation stops, often at its first step in the second functional, once it is predicted to gain under 4 meV more in the first or 8 meV in the second, and that gain is counted. One that runs out of steps may have up to 50 meV left. The size correction (after Kumagai and Oba) uses a static permittivity of 8.8 to 9.6 by axis.", "Only its likeliest places were calculated, so a lower one may have been missed. Only the nearest neighbours are listed, so longer bonds may be left out.", "The remaining notes are on the crystal's structure and ground state.", "The gap in r²SCAN is typically 20 to 30% too narrow, by our tests."], "caution": "Some of these results are doubtful; see the notes after them.", "values": {"host_band_gap_eV": 5.92, "stable_charges": [2, 1, 0], "further_charges_may_be_stable": true, "transition_levels": [{"charges": "+2/+1", "above_valence_band_eV": 5.07, "below_conduction_band_eV": 0.85}, {"charges": "+1/0", "above_valence_band_eV": 5.25, "below_conduction_band_eV": 0.67}]}, "structure": {"cell": {"a": 9.833, "b": 3.915, "c": 6.041}, "sites": [["Sr", "4c", 0.1602, 0.25, 0.102], ["O", "4c", 0.3737, 0.25, 0.8706], ["O", "4c", 0.3939, 0.25, 0.3473], ["H", "4c", 0.4093, 0.25, 0.1885], ["H", "4c", 0.4717, 0.25, 0.8718]], "relaxed_in": "r²SCAN", "starting_structure": "a calculated one from the Materials Project"}, "ground_state": {"method": "r²SCAN", "program": "our DFT code", "energy_above_hull_meV_per_atom": 0, "magnetic_order": "none"}, "notes_on_the_results": {"notes": ["VASP then ran HSE06 on three of the defect's structures and on the perfect cell, with the atoms held. Those are the states that were stable in r²SCAN or might become so, and the hybrid hasn't tested any other charge. The valence-band top is the perfect cell's highest level, moved by r²SCAN's step from its k-point to the true top, and the gap of 5.9 eV is HSE06's by our DFT code.", "As the Fermi level rises through the gap, the defect's charge goes from +2 to +1, then 0. (+2/+1) lies 5.07 eV above the valence-band top and 0.85 eV below the conduction-band bottom. (+1/0) lies 5.25 eV above the valence-band top and 0.67 eV below the conduction-band bottom. No negative state was found to be stable in the gap.", "Counting from the valence-band top, the study from r²SCAN's energies, in the same gap, has (+2/+1) at 4.93 eV; (+1/0) at 5.11 eV.", "At a charge of +2, it has 7 O at 2.41 to 2.86 Å and 6 H at 2.67 to 2.80 Å, and one H atom has moved 1.5 Å away from it. At a charge of +1, with one unpaired electron and 67% of the atoms' spin on five O, it has 6 O at 2.36 to 2.80 Å and 6 H at 2.39 to 2.68 Å, and one H atom has moved 1.6 Å away from it. At a charge of 0, it has 6 H at 2.29 to 2.69 Å, 6 O at 2.37 to 2.75 Å and 1 Sr at 3.26 Å, and one H atom has moved 1.5 Å away from it.", "No run was made at a negative charge, since the search stops where PBEsol shows no level of the defect's own for more electrons, so such a state isn't ruled out.", "The charge +1 is stable by only 0.09 eV, which is within this method's error, so it may not be stable at all. HSE06 often makes so wide a gap too narrow, by a few tenths of an eV or, in the widest, by over 2 eV, so levels may lie further from one edge or both than is given, and one just inside the true gap may be missed.", "The remaining notes are on the crystal's structure and ground state.", "An estimate puts this formula's other structure higher. It rests on a stored DFT result in ABINIT's r²SCAN, shifted by a fit to the scale of our DFT code's r²SCAN. Only the shift depends on a structure that a learned potential relaxed."], "on_the_method": {"known_error": "This sort of defect wasn't checked systematically, but donors' levels deeper than 0.1 eV were 0.3 eV from measured ones on average, and anion vacancies' 0.5 eV."}}, "run_times": {"this_property": ["Our DFT code, r²SCAN single point (20 atoms, 40 k-points): 6 s on 4 vCPUs (Intel Xeon).", "Our DFT code, HSE06 single point with band energies (20 atoms, 30 k-points, bands at 2 k-points): 36 s on 16 vCPUs (AMD EPYC).", "Our DFT code, r²SCAN single point with band energies (20 atoms, 96 k-points, bands at 4 k-points): 15 s on 4 vCPUs (Intel Xeon).", "Our DFT code, r²SCAN DFPT Γ-point phonons, permittivity and Born charges with their ground state (20 atoms, 40 k-points, further k-points of its own for the field's response): 32 s on 16 vCPUs (AMD EPYC).", "pydefect, finite-size charge corrections, 10 runs: 2 to 3 s each on 4 vCPUs (AMD EPYC), summing to 22 s.", "Its runs, timed or not, include those on the perfect crystal, and the semilocal search for the defect's structures."]}}